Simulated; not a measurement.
{"formula": "AgAuF4", "space_group": "Fddd", "property": "lattice thermal conductivity", "of": {"temperature_K": 300}, "method": {"name": "the phonons' Boltzmann equation with three-phonon, four-phonon and isotope scattering, and wave-like tunnelling between branches, on forces from r²SCAN", "program": "The DFT code, phono3py 4.13 and FourPhonon 1.3, with our own scripts for the force constants", "known_error": "In our tests near 300 K, some in PBEsol, crystals that were too anharmonic for this method or had imaginary modes came out at 0.3 to 4 times the measured value."}, "notes": ["The crystal is taken as perfectly ordered, and any mixing of its elements on one kind of site, as in a solid solution, would usually lower the conductivity, and greatly if their masses differ widely.", "Wavevectors q are in the reciprocal axes of the conventional cell.", "The values leave out spin–orbit coupling.", "The remaining notes are on the crystal's structure and ground state.", "r²SCAN puts Cu's and Ag's filled d levels too high, so such a compound's gap is typically 1 to 2 eV too narrow, and can close."], "caution": "Some of these results are doubtful; see the notes after them.", "structure": {"origin_choice": 2, "cell": {"a": 7.063, "b": 9.338, "c": 10.94}, "sites": [["Ag", "8a", 0.125, 0.125, 0.125], ["Au", "8b", 0.125, 0.125, 0.625], ["F", "32h", 0.0781, 0.3621, 0.9954]], "relaxed_in": "r²SCAN", "starting_structure": "a calculated one from the Alexandria database"}, "values": {"conductivity_W_per_m_K": null}, "ground_state": {"method": "r²SCAN", "program": "dft", "energy_above_hull_meV_per_atom": 41, "magnetic_order": "none"}, "notes_on_the_results": {"notes": ["The conductivity isn't settled, since at 300 K the calculated widths of its phonons are on average 11.5% of their frequencies, and we trust this perturbation theory only up to 8%. Without four-phonon scattering, whose calculated rates are unsure once they are so high, the mean width would be 6.8%. The fitted force constants give no imaginary phonon.", "The solution itself came to 0.82 W/(m K), as a mean over directions. That and the figures below may be far off, and count as no values. In our tests, crystals that were too anharmonic mostly came out at 0.4 to 0.9 times their measured conductivities, but CuI at 4 times. The force constants were fitted to the forces in 118 randomly displaced supercells, with Born charges found by perturbation theory with r²SCAN.", "By direction, the solution came to 1.36 W/(m K) along a, 0.42 along b and 0.66 along c.", "The heat capacity is 2.40 MJ/(m³ K). In displacements as large as classical thermal motion's, the cubic forces are 19% of the harmonic ones. The strongest bonds set that figure, which says little of a loosely held atom. Over all the modes, most of which carry little heat, the phonons' widths are on average 11.5% of their frequencies, and would be 6.8% without four-phonon scattering. Four-phonon collisions make 37% of the scattering of those that carry the heat.", "Half of the heat is carried by phonons below 36 cm⁻¹, and nine tenths below 221, in a spectrum that reaches 587 and whose widest gap runs from 271 to 497. Half is carried by free paths of over 3.2 nm, in modes that hold 2.2% of the heat capacity. Half is carried by phonons that are faster than 1.3 km/s, and half by those that live longer than 2.4 ps. These medians follow whichever modes still carry the heat, so more scattering can raise them. Those figures are of the mean over directions. In the worst one, half of the heat is carried by modes that hold 0.69% of the heat capacity, and the carriers' velocities have a median component that way of 0.90 km/s, and their lifetimes a median of 3.0 ps. In the best, those are 1.6%, 1.4 km/s and 1.7 ps.", "By frequency, in steps of 100 cm⁻¹ from zero, the shares of the heat are 81, 8, 4, 0, 0 and 7%. By branch, counted from the lowest at each wavevector, the first 6 carry 19, 19, 23, 3, 3 and 1%, and the other 30 together 33%.", "These are the 8 modes with the largest shares of the heat on this mesh of 700 wavevectors, each with its number of equivalent wavevectors, its frequency, speed and lifetime, and their joint share: branch 3 at q = (1/7, 0, 0), ×2, 27 cm⁻¹, 4.0 km/s, 9.6 ps, 3.4%; branch 3 at q = (1/7, 1/5, 1/5), ×8, 34 cm⁻¹, 3.2 km/s, 4.4 ps, 3.1%; branch 3 at q = (1/7, 1/5, 0), ×4, 31 cm⁻¹, 3.5 km/s, 5.9 ps, 2.9%; branch 3 at q = (1/7, 0, 1/5), ×4, 30 cm⁻¹, 3.6 km/s, 5.7 ps, 2.7%; branch 2 at q = (0, 0, 1/5), ×2, 9 cm⁻¹, 1.4 km/s, 61 ps, 2.3%; branch 3 at q = (0, 0, 1/5), ×2, 15 cm⁻¹, 2.5 km/s, 14 ps, 1.6%; branch 2 at q = (1/7, 0, 0), ×2, 9 cm⁻¹, 1.4 km/s, 36 ps, 1.5%; branch 1 at q = (1/7, 0, 0), ×2, 8 cm⁻¹, 1.2 km/s, 40 ps, 1.3%. The modes nearest Γ also stand for the longer waves that the mesh misses, so their shares, and those of the lowest frequencies, depend on the mesh. The four-phonon rates are sampled at random, so the lifetime and share of a mode that is scattered mostly that way can be far off.", "It would be 53% higher without four-phonon scattering, the same with one isotope of each element, and the same by relaxation times, which treat every collision as resisting the flow. Tunnelling between modes gives 32% of it, or 0.26 W/(m K), which is left out of the shares of the heat above. Our own correction for the longest sound waves, which phono3py's mesh samples poorly, gives 7% of the conductivity. In grains of 100 nm, whose walls scatter every phonon, it is 0.76 W/(m K), or 93% as much. That includes 0.26 W/(m K) of tunnelling, which was calculated again with the walls' scattering added to the modes' widths. Of the heat in those grains, tunnelling aside, half is carried below 40 cm⁻¹ and nine tenths below 233, and the lowest three branches carry 57%. With tunnelling, the conductivity within such a grain is 1.28 W/(m K) along a, 0.40 along b and 0.62 along c. Tunnelling isn't calculated again for the mean values without four-phonon scattering and with one isotope of each element, but is held at 0.26 W/(m K).", "By the fitted force constants, the lowest optical mode at Γ is 54 cm⁻¹, moving the atoms mostly along c, with 69% of its kinetic energy on Au and 29% on F; and the lowest mode of the waves that double the cell, at the zone-boundary point q = (0, 0, 1), is 32 cm⁻¹, with 47% of its kinetic energy on Au, 28% on F and 25% on Ag. Under 40 cm⁻¹ the fit can be off by tens of cm⁻¹, and can hide a weak instability. A mode can be low because its atoms are heavy, so these shares needn't show which atom is held most loosely.", "At 300 K its phonons are strongly damped. Heat then also shifts their frequencies, which is left out, and can change the value by a third or more.", "A separate calculation of its harmonic spectrum, by frozen waves, found no imaginary mode at its own wavevectors.", "The remaining notes are on the crystal's structure and ground state.", "The crystal lies 41 meV per atom above another structure of this formula, a measured one (COD 4331391) in space group I4/mcm."]}, "run_times": {"this_property": ["Drawing of randomly displaced supercells: 1 s on 4 vCPUs (Intel Xeon).", "r²SCAN single point, 106 runs: from 6 s (48 atoms, 2×2×2 k-mesh) to 34 s (60 atoms, 16 k-points) on 16 vCPUs, summing to 28 min.", "r²SCAN single point, 16 runs (36 atoms): from 29 s (9 k-points) to 48 s (12 k-points) on 4 vCPUs (Intel Xeon), summing to 10 min.", "r²SCAN DFPT permittivity and Born charges with their ground state (12 atoms, 105 k-points, further k-points of its own for the field's response): 13 s on 16 vCPUs (Intel Xeon).", "phono3py and FourPhonon, phonon Boltzmann transport with three-phonon scattering and randomly sampled four-phonon processes, after a fit of force constants to given forces (12 atoms, 700 three-phonon q-points): 3.0 min on 16 vCPUs (AMD EPYC).", "Together these used 9.0 vCPU-hours."]}}